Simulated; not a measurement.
{"formula": "NbRuPd2", "space_group": "P4/mmm", "property": "Mössbauer parameters", "of": {"nucleus": "99Ru"}, "method": {"name": "r²SCAN", "program": "dft", "known_error": "In our tests its isomer shifts missed 11 measured ones by 0.06 mm/s on average, of a range of 1.9."}, "notes": ["The parameters are for atoms at rest. Velocities are for the γ ray of 89.4 keV. The coupling is eQVzz, for the excited level's tabulated quadrupole moment Q of +231 mb (Stone, IAEA, INDC(NDS)-0833, 2021).", "The isomer shift is against Ru metal, from the density at the nucleus by a straight line that is fitted to the measured shifts of 11 sites. Four of those are complex ions, which we calculated in salts of our own choice. We haven't compared this nucleus's calculated couplings with measured ones."], "structure": {"cell": {"a": 3.832, "c": 4.069}, "sites": [["Nb", "1a", 0, 0, 0], ["Ru", "1c", 0.5, 0.5, 0], ["Pd", "2e", 0, 0.5, 0.5]], "relaxed_in": "r²SCAN", "starting_structure": "a calculated one from the Alexandria database"}, "values": {"sites": {"Ru": {"isomer_shift_mm_per_s": -0.18, "quadrupole_coupling_mm_per_s": -0.39, "Vzz_1e21_V_per_m2": -5.02, "asymmetry": 0, "Vzz_axis": "along c"}}}, "ground_state": {"method": "r²SCAN", "program": "dft", "energy_above_hull_meV_per_atom": 63, "magnetic_order": "none"}, "notes_on_the_results": {"notes": ["By Löwdin's projections, Ru's d orbitals hold 7.38 electrons, and dxy + dx²−y² − (dxz + dyz)/2 − dz² is +0.03, with z along the axis of Vzz. These counts move charge from anions to cations, so they compare only between sites with like neighbours, and to about 0.03 electron. A positive imbalance makes Vzz more positive, but uneven p orbitals, which aren't counted, often outweigh it."]}, "run_times": {"this_property": ["r²SCAN single point with electric field gradients (4 atoms, 16,758 k-points): 15 s on 16 vCPUs (AMD EPYC).", "r²SCAN single point with electric field gradients (4 atoms, 6,300 k-points): 23 s on 4 vCPUs (AMD EPYC).", "r²SCAN single point (4 atoms, 3,528 k-points): 23 s on 4 vCPUs (AMD EPYC).", "Together these used 7.1 vCPU-minutes."]}}